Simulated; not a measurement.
{"property": "capture of carriers at a defect's level", "host": "tetragonal SrTiO₃", "formula": "SrTiO3", "space_group": "I4/mcm", "defect": "Ag on a site of Ti", "symbol": "Ag_Ti", "level": "(0/-1)", "series": ["Capture at the levels of Ag_Ti in tetragonal SrTiO₃", "Capture at the (0/-1) level of Ag_Ti in tetragonal SrTiO₃, alone and with a neighbouring defect", "Capture at the (0/-1) level of defects on a site of Ti in tetragonal SrTiO₃", "Capture at the (0/-1) level of Ag on a cation's site, in several hosts"], "method": "Every value is calculated by DFT, and not measured, in our plane-wave PAW DFT code. Each is under its method's name: the screened hybrid HSE06; DD-r²SCAN, which is r²SCAN with a share of 1/ε∞ = 0.177 of unscreened exact exchange; the middle-range hybrid HISS; or plain r²SCAN, whose gap is too narrow. The cell has 130 sites, on r²SCAN's lattice, with one mean-value k-point and smooth cutoffs centred on 510 eV (HSE06 and HISS) and 540 eV (DD-r²SCAN and r²SCAN). Each charge's start came from a search of many sites, shapes and spins in r²SCAN and HSE06. HSE06 relaxed those starts. To find two states that a downhill path joins, one charge's structure is then given the other charge and relaxed. Each method relaxed both states at those spins, and followed each along the line through the minima, with closed shells kept unpolarised. Lower electronic states were searched for at both minima's structures, and not at the other points. The points take a looser SCF tolerance than the default, which moved a test's energy by under 0.2 meV. Where the carrier leaves its orbital on the defect, the difference of the two curves is extended as a straight line. Levels have Kumagai and Oba's correction (Phys. Rev. B 89, 195205), and count from that method's own band edges. The ions beyond the cell are added, as a second vibration that a point charge displaces, to the relaxation energies, Huang–Rhys factors, light, barriers and cross-sections. Cross-sections follow Alkauskas, Yan and Van de Walle (Phys. Rev. B 90, 075202), on each method's anharmonic curves. All take HSE06's electron–phonon coupling with the bands within 26 meV of the edge, uncorrected for the cell's charge, and a point charge's Sommerfeld factor at HSE06's harmonic mean mass. That analysis is by our own code. There is no spin–orbit coupling, dispersion term, vibrational entropy or narrowing of the gap by vibrations.", "lab_check": {"result": "This kind missed most of the marks that were set before it was compared with measurements. Only its levels passed. The figures are HSE06's, mostly for Si, Ge and GaN, and no gate oxide or silicon nitride was checked.", "levels": "Passed in HSE06 and DD-r²SCAN, and missed in the other two. 55 of 57 were found, and missed by 0.13 eV on average (10% of the gap), and by up to 0.67. DD-r²SCAN's missed by 0.13, HISS's by 0.18 and r²SCAN's by 0.28. Differences within a host missed by 0.14 eV, which is 90% of their mean size, though those over 0.2 eV had the right sign in 93% of pairs. The only three in oxides (Ga₂O₃ and ZnO) were all about 0.4 eV too shallow (34 to 71% of their depth). HSE06's gaps of GaN and AlN are 8% too narrow, and the other hybrids' 5 to 16% too wide. Oxides' gaps may be further off.", "relaxation_energies": "Missed. 20 were too large by 0.17 eV on average (53% of the measured mean), as an offset and not a factor, and the other hybrids' were larger still. In GaN about 0.07 eV of that comes from how the measured ones are defined. Changes within a host were good to 28%, and those over 0.1 eV had the right sign in 96% of pairs. Ten phonon energies were 37% too low, largely as they leave out the ions beyond the cell.", "light": "Missed. All 16 energies were too low, by 0.45 eV on average (17%; DD-r²SCAN's missed by 12% and HISS's by 11%) and by up to 1.3 in ZnO, though changes over 0.2 eV within a host all had the right sign. Ten widths in GaN were within 11% on average, but their order was unreliable.", "cross_sections": "Missed badly. 30 of 44 got a value. The 16 that release under three times their relaxation energy were off by a median factor of 10, and by up to 10⁵. The other 14 were off by a median factor of about 6,000, and by up to 10¹⁰ or more, nearly all too low, as were all 7 at attractive centres.", "barriers": "Missed. The cross-sections' own had a value for only 11, which missed by 0.02 eV on average, or as much as their size. Of the 16 classical barriers on the curves, 8 were under 0.1 eV, and the rest were 0.12 to 2.3 eV. So a high barrier or a small cross-section here doesn't show that the real capture is slow."}, "known_error": "A random sample, of 69 levels of 25 defects, was repeated in HSE06 in a cell about twice as large, at one k-point. In gaps over 2 eV the levels moved by 0.3% of the gap on average, the relaxation energies by 1.5% of their mean and the barriers by 5% of theirs. In narrower gaps those were 1.3%, 7% and 27%, the last mostly in a few cases. Cross-sections typically moved under twofold, but at worst by over 10⁵ (in Ge). By the later, fuller set of those repeats, about one in nine distances between the minima, and one in seven Huang–Rhys factors, moved by 10% or more. Searching 26 crossings in all coordinates changed their barriers by about 20% of their mean, and lowered 5 by over 0.1 eV. In a small cell, VASP's HSE06 repeated 172 sums of the two relaxation energies to 0.3% of their mean in the wider gaps, and to 0.5% in the narrower. In one more it ended in another electronic state, and was 55% higher. A barrier that rests on an extended curve is rough. Searching 47 defects again, with three times the random moves, found a state that was over 0.1 eV lower at 5 of their 154 stable charges (3%), all in oxides.", "definitions": "Q is the mass-weighted distance along the straight line from the higher charge's minimum (x = 0) to the lower's (x = 1). A charge's relaxation energy is its energy at the other's structure above its own minimum. Its phonon energy is from the cell's curvature along Q about that minimum, and its Huang–Rhys factor counts the phonons in its relaxation. A barrier on the curves is the least classical energy at which the two states meet, with the carrier at its band's edge. Tunnelling or a crossing off the line can make a real activation energy far lower, and a repulsive centre's field adds to it. Marcus's is (released − λ)²/4λ, for the mean relaxation energy λ, where the two are within twofold. A capture is inverted if it releases more than the final charge's relaxation energy. Light's energies are vertical ones, between the level and that band's edge. They're given where they lie in the gap and both charges keep the carrier on the defect, and don't show that it glows. A width is at half height, for a Gaussian. It takes one vibration along the line for all those in the cell, and so is narrower than they would give wherever soft and stiff ones both take part. A cross-section is for direct capture by many phonons alone, into one final structure, and is the coefficient over √(3kT/m), with the density-of-states mass. It leaves out capture through excited or hydrogen-like states, other vibrations, Auger capture and light, so a real one can be far larger. The carrier is taken to be in its band, though many oxides trap holes by themselves. A host's atom between the sites, with an empty site beside it, has sometimes just swung aside by about 1 Å, with its bonds whole. A small v is a vacancy.", "notes_with_values_in_HSE06_unless_they_name_another_method": ["This host has a very soft polar vibration, so its values depend more than most on the cell and the lattice.", "Some of these results are doubtful; see the notes after them."], "band_gap_eV": {"HSE06": 3.35, "DD-r²SCAN": 3.75, "HISS": 4.06, "r²SCAN": 2.3}, "level_above_valence_band_eV": {"HSE06": 0.93, "DD-r²SCAN": 1.07, "HISS": 1.13, "r²SCAN": 0.59}, "distance_between_the_minima_u½Å": {"HSE06": 2.0, "DD-r²SCAN": 1.98, "HISS": 1.95, "r²SCAN": 1.91}, "longest_move_of_an_atom_Å": {"HSE06": 0.14, "DD-r²SCAN": 0.14, "HISS": 0.14, "r²SCAN": 0.12}, "part_of_each_relaxation_energy_from_ions_beyond_the_cell_eV": 0.31, "states": [{"charge": 0, "net_spin_μB": 1, "structure_in_HSE06": "One Ag lies on a 6-fold site of Ti, with 6 O at 1.97 to 2.12 Å.", "relaxation_energy_eV": {"HSE06": 0.99, "DD-r²SCAN": 0.98, "HISS": 1.13, "r²SCAN": 0.79}, "phonon_energy_meV": {"HSE06": 39, "DD-r²SCAN": 39, "HISS": 44, "r²SCAN": 35}, "Huang_Rhys_factor": {"HSE06": 21.0, "DD-r²SCAN": 21.0, "HISS": 22.0, "r²SCAN": 17.0}}, {"charge": -1, "net_spin_μB": 2, "structure_in_HSE06": "One Ag lies on a 6-fold site of Ti, with 6 O at 2.08 to 2.10 Å.", "relaxation_energy_eV": {"HSE06": 1.15, "DD-r²SCAN": 1.14, "HISS": 1.29, "r²SCAN": 0.95}, "phonon_energy_meV": {"HSE06": 43, "DD-r²SCAN": 43, "HISS": 48, "r²SCAN": 39}, "Huang_Rhys_factor": {"HSE06": 23.0, "DD-r²SCAN": 23.0, "HISS": 24.0, "r²SCAN": 20.0}}], "electron_capture": {"reaction": "Ag_Ti(0) + e⁻ → Ag_Ti(-1)", "centre": "neutral", "energy_released_eV": {"HSE06": 2.43, "DD-r²SCAN": 2.68, "HISS": 2.92, "r²SCAN": 1.71}, "Marcus's_barrier_eV": {"HSE06": 0.43, "DD-r²SCAN": 0.62, "HISS": 0.61, "r²SCAN": 0.2}, "emitted_light_eV": {"HSE06": 1.27, "DD-r²SCAN": 1.54, "HISS": 1.63, "r²SCAN": 0.75}, "its_width_at_0_K_eV": {"HSE06": 0.6, "DD-r²SCAN": 0.6, "HISS": 0.65, "r²SCAN": 0.55}, "absorbed_light_that_frees_the_carrier_eV": {"DD-r²SCAN": 3.67, "HISS": 4.05}, "doubts_on_the_cross_section": "With the coupling at Ag_Ti(-1) instead, HSE06 gives 1.5e-18 cm², though that coupling may be another orbital's.", "direct_multiphonon_cross_section_at_300_K_cm²": {"HSE06": 1.1e-19, "DD-r²SCAN": 6.9e-21, "HISS": 5.7e-21, "r²SCAN": 4.5e-18}, "its_range_among_the_hybrids_in_decades": 1.3, "in_HSE06": {"coupling_eV_per_u½Å": 0.013, "coupling_taken_at": "Ag_Ti(0)", "Sommerfeld_factor_at_300_K": 1.0, "coefficient_at_300_K_cm³_per_s": 1.3e-12, "cross_section_cm²": {"150 K": 3.5e-20, "450 K": 3.7e-19}, "its_activation_energy_near_300_K_eV": 0.07}}, "hole_capture": {"reaction": "Ag_Ti(-1) + h⁺ → Ag_Ti(0)", "centre": "attractive", "energy_released_eV": {"HSE06": 0.93, "DD-r²SCAN": 1.07, "HISS": 1.13, "r²SCAN": 0.59}, "barrier_rests_on_an_extended_curve_in": "HSE06, DD-r²SCAN and HISS", "barrier_on_the_curves_eV": {"HSE06": 0.0, "DD-r²SCAN": 0.0, "HISS": 0.0, "r²SCAN": 0.02}, "Marcus's_barrier_eV": {"HSE06": 0.01, "DD-r²SCAN": 0.0, "HISS": 0.0, "r²SCAN": 0.02}, "emitted_light_eV": {"DD-r²SCAN": 0.08}, "absorbed_light_that_frees_the_carrier_eV": {"HSE06": 2.08, "DD-r²SCAN": 2.21, "HISS": 2.43, "r²SCAN": 1.55}, "doubts_on_the_cross_section": "An attractive centre often captures much faster through its hydrogen-like states.", "direct_multiphonon_cross_section_at_300_K_cm²": {"HSE06": 1.5e-15, "DD-r²SCAN": 1.7e-15, "HISS": 1.4e-15, "r²SCAN": 1.1e-15}, "its_range_among_the_hybrids_in_decades": 0.1, "in_HSE06": {"coupling_eV_per_u½Å": 0.0095, "coupling_taken_at": "Ag_Ti(0)", "Sommerfeld_factor_at_300_K": 1.3, "coefficient_at_300_K_cm³_per_s": 9.8e-09, "cross_section_cm²": {"150 K": 2.6e-15, "450 K": 1e-15}, "its_activation_energy_near_300_K_eV": -0.02}}, "agreement_between_methods": {"the_level_lies": {"in the gap's lower half": "HSE06, DD-r²SCAN, HISS and r²SCAN"}, "the_lower_barrier_on_the_curves_is": {"the hole's": "HSE06, DD-r²SCAN, HISS and r²SCAN"}, "the_electron's_capture_is": {"inverted": "HSE06, DD-r²SCAN, HISS and r²SCAN"}, "the_hole's_capture_is": {"not inverted": "HSE06 and r²SCAN", "inverted": "DD-r²SCAN and HISS"}, "range_of_λ_among_the_hybrids_as_percent_of_its_mean": 13}, "atoms_in_HSE06": {"orbital_that_takes_the_carrier": "By Löwdin's projections at x = 0.5 and one k-point, which can make like atoms differ, it has 31% on Ag1 (mostly d), 14% on O2 (mostly p), 13% on O1 (mostly p), 13% on O3 (mostly p) and 11% on O4 (mostly p), and 6% on the half of the atoms that is furthest from the defect.", "bonds_and_near_distances_that_change_most_Å_from_0_to_-1": ["Ti4–O1 2.025 → 1.882", "Ti3–O2 2.011 → 1.874", "Ti2–O3 1.974 → 1.842", "O4–Ti1 1.949 → 1.838", "O3–Ag1 1.984 → 2.091", "O2–Ag1 1.975 → 2.080"], "columns": "atom | place at x = 0, in Å from the defect's middle | move to x = 1, in Å | moments at x = 0 and 1, in μB | Bader charges likewise", "nearest_atoms": ["Ag1 | 0.00 0.00 0.00 | 0.00 0.00 -0.01 | 0.36 0.86 | 1.47 1.33", "O1 | 0.06 0.13 -1.97 | -0.08 0.05 -0.11 | 0.04 0.17 | -1.20 -1.25", "O2 | 1.25 -1.52 -0.05 | 0.06 -0.09 -0.05 | 0.03 0.16 | -1.19 -1.24", "O3 | -1.29 1.51 0.05 | -0.07 0.07 0.07 | 0.03 0.15 | -1.20 -1.24", "O4 | -0.08 -0.14 1.99 | 0.05 -0.05 0.09 | 0.03 0.14 | -1.21 -1.24", "O5 | 1.60 1.36 0.18 | -0.03 -0.01 -0.03 | 0.22 0.17 | -1.21 -1.24", "O6 | -1.63 -1.35 -0.12 | 0.03 0.01 0.01 | 0.17 0.14 | -1.22 -1.24", "Sr1 | -2.72 -0.01 1.92 | 0.00 0.01 -0.01 | 0.00 0.00 | 1.64 1.64", "Sr2 | 0.04 2.76 1.91 | 0.01 0.01 0.02 | 0.00 0.00 | 1.64 1.64", "Sr3 | 0.04 -2.77 1.92 | 0.00 -0.01 -0.01 | 0.00 0.00 | 1.64 1.64", "Sr4 | -2.72 0.01 -2.01 | 0.00 0.00 -0.01 | 0.00 0.00 | 1.64 1.64", "Sr5 | 2.75 0.01 -1.98 | 0.02 0.00 0.00 | 0.00 0.00 | 1.64 1.64", "Sr6 | 0.03 -2.75 -1.99 | -0.01 -0.01 -0.01 | 0.00 0.00 | 1.64 1.64", "Sr7 | 2.79 -0.01 1.94 | 0.01 0.00 -0.01 | 0.00 0.00 | 1.64 1.64", "Ti1 | 0.06 0.00 3.93 | 0.00 -0.01 -0.03 | 0.01 0.02 | 2.40 2.40", "Ti2 | -2.76 2.81 -0.07 | 0.04 -0.01 0.02 | 0.00 0.02 | 2.40 2.39", "Ti3 | 2.84 -2.77 -0.04 | -0.03 0.02 -0.03 | 0.00 0.02 | 2.40 2.39", "Ti4 | 0.04 0.00 -3.99 | 0.01 0.00 0.04 | 0.01 0.02 | 2.40 2.40"]}, "curves_in_HSE06": {"columns": "x | Q in u½Å | the cell's energy in eV above its own minimum, of Ag_Ti(0) | of Ag_Ti(-1). Brackets mark a point that the curve leaves out, as one charge's electrons are changing their state there or before it, and a dash one that wasn't obtained.", "points": ["-1.76 | -3.53 | 2.624 | –", "-1.33 | -2.65 | 1.419 | (4.102)", "-0.89 | -1.78 | 0.614 | 2.990", "-0.44 | -0.89 | 0.147 | 1.744", "0.00 | 0.00 | 0.000 | 0.842", "0.25 | 0.50 | 0.044 | 0.477", "0.50 | 1.00 | 0.176 | 0.214", "0.75 | 1.50 | 0.391 | 0.054", "1.00 | 2.00 | (0.679) | 0.000", "1.40 | 2.81 | (1.051) | 0.147", "1.81 | 3.62 | – | 0.614", "2.20 | 4.41 | – | 1.417", "2.60 | 5.21 | – | 2.604"]}, "host_crystal": {"primitive_cell_Å": ["-5.5178 0.0000 0.0000", "0.0000 -5.5178 0.0000", "2.7589 2.7589 3.9129"], "supercell_matrix": [[-2, 1, 0], [-1, -1, 1], [2, 1, 3]], "nearest_image_Å": 12.3, "means_over_directions_in_r²SCAN": {"optical_permittivity": 5.65, "static_permittivity": 335.0, "mean_longitudinal_optical_phonon_meV": 91}, "masses_of_one_band_and_valley_in_HSE06": {"electron": {"density_of_states": 1.0, "harmonic_mean": 0.59}, "hole": {"density_of_states": 3.2, "harmonic_mean": 1.2}}}, "notes_on_the_results": {"notes_with_values_in_HSE06_unless_they_name_another_method": ["Ag_Ti(0) is never the lowest charge (a negative U), by at least 0.01 eV: +1 and -1 are equal at 0.93 eV from the valence band's edge.", "In HSE06 and HISS the carrier changes its orbital on the defect between the minima. The curves keep to one orbital, so barriers beyond that change are less sure.", "In the search for starts, HSE06's perfect cell of this host gained energy by distorting, and a defect's two charges may take unequal parts of that gain."]}, "run_times": ["HSE06 relaxation and search for lower electronic states in our DFT code, 3 runs (130 atoms): 26 to 47 s each on one H100.", "HSE06 in our DFT code: both charges' relaxations, the points of both curves, and the searches for lower electronic states (130 atoms): 208 s on one H100.", "HSE06 relaxation of the perfect supercell, and band edges in the primitive cell, in our DFT code (130 atoms): 22 s on one H100.", "HSE06 electron–phonon couplings with the band edges in our DFT code (130 atoms): 134 s on one H100.", "DD-r²SCAN in our DFT code: both charges' relaxations, the points of both curves, and the searches for lower electronic states (130 atoms): 234 s on one H100.", "DD-r²SCAN relaxation of the perfect supercell, and band edges in the primitive cell, in our DFT code (130 atoms): 32 s on one H100.", "HISS in our DFT code: both charges' relaxations, the points of both curves, and the searches for lower electronic states (130 atoms): 285 s on one H100.", "HISS relaxation of the perfect supercell, and band edges in the primitive cell, in our DFT code (130 atoms): 38 s on one H100.", "r²SCAN in our DFT code: both charges' relaxations, the points of both curves, and the searches for lower electronic states (130 atoms): 777 s on 32 vCPUs (AMD EPYC 9755).", "r²SCAN relaxation of the perfect supercell, and band edges in the primitive cell, in our DFT code (130 atoms): 18 s on 32 vCPUs (Intel Xeon)."]}